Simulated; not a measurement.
{"formula": "Ni5Al3", "space_group": "Cmmm", "property": "surface energy and work function", "of": {"face": "(1 1 0)", "termination": "half a plane of NiAl, with Ni at 1.10 Å beneath it as cut"}, "method": {"name": "r²SCAN on a slab", "program": "dft", "known_error": "In our r²SCAN tests, work functions were 0.2 eV too low on average and up to 0.7 (37 faces of 16 crystals), and five elements' mean surface energies within 21% of measurement; compounds' are untested."}, "notes": ["The slab has no spin, so any moment that Ni would take up at the face is left out.", "The surface stress is rough: in our test on one face of a metal, it went from 0.8 to 1.9 N/m with the mesh and the thickness.", "The cut leaves half of one plane on each side, and a face that ends in a whole plane can have very different values.", "The cut breaks 38.0 Ni–Al (2.38 to 2.54 Å), 16.3 Ni–Ni (2.47 to 2.63 Å) and 10.8 Al–Al (2.78 Å) bonds per nm², for the two new faces together.", "The slab is bare and stoichiometric. A learned potential (PET-OMat) chose its cut and starting positions, from which r²SCAN relaxed it. A reconstruction may have been missed, and no other thickness was tried."], "values": {"surface_energy_J_per_m2": 2.29, "work_function_eV": 4.65, "tensile_surface_stress_averaged_over_directions_N_per_m": 2.6, "outer_atoms_move_out_from_slab_middle_A": {"Ni": -0.27, "Al": -0.06}}, "structure": {"cell": {"a": 6.593, "b": 7.385, "c": 3.726}, "sites": [["Ni", "2a", 0, 0, 0], ["Ni", "4e", 0.25, 0.25, 0], ["Ni", "4h", 0.2765, 0, 0.5], ["Al", "2b", 0.5, 0, 0], ["Al", "4j", 0, 0.2206, 0.5]], "relaxed_in": "r²SCAN", "starting_structure": "a calculated one from the Materials Project", "slab": {"atoms": 48, "thickness_A": 14.8, "surface_cell": {"a": 4.95, "b": 7.45, "gamma": 90.0}}}, "ground_state": {"method": "r²SCAN", "program": "dft", "energy_above_hull_meV_per_atom": 0, "magnetic_order": "none"}, "notes_on_the_results": {"notes": ["Another cut of this face gives 2.31 J/m², as the mean of its two sides."]}, "run_times": {"this_property": ["The learned potential PET-OMat, first guess at the structure, which DFT may not use (8 atoms): 7 s on 4 vCPUs (AMD EPYC).", "The learned potential PET-OMat, screening and relaxations of candidate slabs, 3 runs (at most 112 atoms): from 27 s (1 face) to 2.6 min (12 faces) on 16 vCPUs, summing to 3.7 min.", "r²SCAN relaxation in a fixed cell, 4 runs (cell with vacuum, 4 steps): from 81 s (24 atoms, 64 k-points) to 4.1 min (40 atoms, 40 k-points) on 16 vCPUs (AMD EPYC), summing to 11 min.", "r²SCAN single point, 8 runs: from 12 s (8 atoms, 2,178 k-points) to 1.8 min (48 atoms, 88 k-points, cell with vacuum) on 16 vCPUs (AMD EPYC), summing to 6.8 min.", "Together these used 5.8 vCPU-hours.", "These runs were for 4 cuts of its faces together."]}}